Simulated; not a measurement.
{"formula": "Pb2PdO6", "space_group": "Pnnm", "property": "spin–orbit splittings at the band edges", "method": {"name": "r²SCAN with spin–orbit coupling", "program": "dft", "known_error": "In our tests on 11 semiconductors with no atom heavier than tellurium, r²SCAN's split-off energies were typically 5% under the measured ones (in Carrier and Wei, arXiv:cond-mat/0403409), while its gaps are usually too narrow, and its spin splittings have had only one test against measurement (Sakano et al., arXiv:1205.3005)."}, "notes": ["The bands, and so the gap, were made self-consistent with spin–orbit coupling, with no atom moved.", "The crystal has an inversion, which with time reversal keeps every level twofold, so no band's spins are split.", "Coordinates of k are in the reciprocal axes of the conventional cell."], "caution": "The crystal's structure or ground state is in some doubt; see the notes after the results.", "values": {"r²SCAN_gap_without_the_coupling_eV": 0.68, "r²SCAN_gap_with_the_coupling_eV": 0.7, "valence_top_at": "zone-boundary point k = (0, 0.5, 0.5)", "conduction_bottom_at": "Γ", "valence_spin_splitting_meV": 0, "valence_spin_splitting_coefficient_α_eV_Å": 0, "conduction_spin_splitting_meV": 0, "conduction_spin_splitting_coefficient_α_eV_Å": 0}, "structure": {"cell": {"a": 4.982, "b": 5.563, "c": 8.893}, "sites": [["Pb", "4e", 0, 0, 0.1908], ["Pd", "2c", 0, 0.5, 0], ["O", "4g", 0.1978, 0.1921, 0], ["O", "8h", 0.2187, 0.6597, 0.1575]], "relaxed_in": "r²SCAN", "starting_structure": "a calculated one from the Alexandria database"}, "ground_state": {"method": "r²SCAN", "program": "dft", "energy_above_hull_meV_per_atom": 4, "magnetic_order": "none"}, "notes_on_the_results": {"notes": ["Without the coupling, neither edge is a threefold level that lies clear of the other bands, so no split-off energy is given.", "The remaining notes are on the crystal's structure and ground state.", "In our tests on compounds of Rh, Ir, Pd, Pt or Au with oxygen or a halogen, so narrow a gap in r²SCAN was typically 45 to 65% narrower than HSE06's, which may itself be too wide."]}, "run_times": {"this_property": ["r²SCAN+SOC single point with band energies (18 atoms, 72 k-points, with a search for the band edges over many further k-points): 20 s on 16 vCPUs (Intel Xeon)."]}}